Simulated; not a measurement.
{"formula": "Ca4Ag2AuIn", "space_group": "R-3m", "property": "Mössbauer parameters", "of": {"nucleus": "197Au"}, "method": {"name": "r²SCAN", "program": "dft", "known_error": "Those of linear gold(I) were 11 to 38% too small, and those of square-planar gold(III) up to 1.9 mm/s off, most of all where the measured one is near zero."}, "notes": ["Spin–orbit coupling is left out, which can move the gradients at and beside Au and In. In our tests it moved some heavy elements' by next to nothing, and Bi's in Bi₂Se₃ by over half.", "The line was fitted to shifts from −1.47 to +2.45 mm/s, so one outside that range may be further off."], "values": {"sites": {"Au": {"isomer_shift_mm_per_s": null, "quadrupole_splitting_mm_per_s": 0.56, "Vzz_1e21_V_per_m2": 5.29, "asymmetry": 0, "Vzz_axis": "along c (towards a neighbouring Ca)"}}}, "structure": {"cell": {"a": 5.238, "c": 25.595}, "sites": [["Ca", "6c", 0, 0, 0.1199], ["Ca", "6c", 0, 0, 0.3712], ["Ag", "6c", 0, 0, 0.2441], ["Au", "3a", 0, 0, 0], ["In", "3b", 0, 0, 0.5]], "relaxed_in": "r²SCAN", "starting_structure": "a calculated one from the Alexandria database"}, "ground_state": {"method": "r²SCAN", "program": "dft", "energy_above_hull_meV_per_atom": 20, "magnetic_order": "none"}, "notes_on_the_results": {"notes": ["The parameters are for atoms at rest. Velocities are for the γ ray of 77.3 keV. The splitting has the sign of eQVzz, for the ground level's tabulated quadrupole moment Q of +547 mb (Stone, IAEA, INDC(NDS)-0833, 2021).", "At Au the isomer shift comes out as +6.74 mm/s.", "By Löwdin's projections in the DFT code, Au's d orbitals hold 9.71 electrons, and dxy + dx²−y² − (dxz + dyz)/2 − dz² is 0.00, with z along the axis of Vzz. These counts move charge from anions to cations, so they compare only between sites with like neighbours, and to about 0.03 electron. A positive imbalance makes Vzz more positive, but uneven p orbitals, which aren't counted, often outweigh it.", "The isomer shift is against a source in Pt, from the density at the nucleus by a straight line that is fitted to the measured shifts of 12 sites. It misses those by nearly a fifth of their range, so the shift isn't given as a value."]}, "run_times": {"this_property": ["r²SCAN single point with electric field gradients (8 atoms, 2,048 k-points): 68 s on 4 vCPUs (Intel Xeon).", "r²SCAN single point with electric field gradients on a coarser k-mesh as a check (8 atoms, 864 k-points): 36 s on 4 vCPUs (Intel Xeon).", "r²SCAN single point (8 atoms, 500 k-points): 19 s on 4 vCPUs (AMD EPYC).", "Together these used 8.2 vCPU-minutes."]}}